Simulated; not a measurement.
{"formula": "NiIrO4", "space_group": "Cmmm", "property": "band gap", "method": {"name": "HSE06, without phonons or spin–orbit coupling", "program": "dft", "known_error": "In our tests on 44 magnetic insulators of 3d metals, HSE06 missed the measured gap, mostly an edge of absorption, by 0.7 eV on average, and was usually too wide."}, "notes": ["Whether the gap is direct is judged in the zone of the magnetic cell, which is twice as large as the crystal's primitive cell and folds its bands.", "HSE06 with spin–orbit coupling isn't set up here for magnets.", "Spin–orbit coupling, which is left out, may change this gap.", "An atomic sphere holds only a third to three quarters of a 4d or 5d ion's spin.", "The remaining notes are on the crystal's structure and ground state.", "r²SCAN+U can choose the wrong magnetic order, or give one to a crystal that really has none."], "caution": "Some of these results are doubtful; see the notes after them.", "values": {"band_gap_eV": 0.74, "gap_type": "indirect", "least_direct_gap_eV": 0.84, "band_gap_with_spin_orbit_eV": null, "sizes_of_the_largest_moments_within_atomic_spheres_μB": {"Ni": 1.66, "Ir": 0.4, "O": 0.14}}, "structure": {"cell": {"a": 6.234, "b": 6.464, "c": 3.083}, "sites": [["Ni", "2a", 0, 0, 0], ["Ir", "2c", 0.5, 0, 0.5], ["O", "4h", 0.205, 0, 0.5], ["O", "4i", 0, 0.3095, 0]], "relaxed_in": "r²SCAN+U (U = 2.4 eV on Ni)", "starting_structure": "a calculated one from the Open Quantum Materials Database"}, "ground_state": {"method": "r²SCAN+U", "program": "dft", "energy_above_hull_meV_per_atom": 0, "band_gap_eV": 0.0, "band_gap_with_spin_orbit_eV": 0.0, "magnetic_order": "antiferromagnetic"}, "notes_on_the_results": {"notes": ["HSE06 can hold up moments and open a false gap in a compound of a 4d or 5d metal that is really a metal, as many ruthenates and molybdates are.", "The structure was relaxed as a metal's, since r²SCAN+U leaves it no gap.", "The remaining notes are on the crystal's structure and ground state.", "The crystal's relaxation began in space group P2/m with 6 atoms in the primitive cell, and ended within 0.03 Å of the higher symmetry of space group Cmmm.", "The crystal comes out as a metal with its U, which suits insulators: a U favours moments, and an order of charges or orbitals that would open a gap can be missed.", "Spin–orbit coupling takes the ground state's density of states at the Fermi level from 0.26 to 0.13 per eV per atom."]}, "run_times": {"this_property": ["HSE06 single point with band energies, 3 runs (12 atoms, 108 k-points, spin-polarised): from 34 s (bands at 12 k-points) to 38 s (bands at 4 k-points) on 16 vCPUs (AMD EPYC), summing to 1.8 min.", "PBEsol+U single point, 6 runs (12 atoms, 45 k-points, spin-polarised): 6 to 9 s each on 4 vCPUs (AMD EPYC), summing to 45 s.", "PBEsol+U search for the lowest filling of the orbitals (12 atoms, 45 k-points, spin-polarised, light settings): 39 s on 4 vCPUs (AMD EPYC).", "Together these used 35 vCPU-minutes."]}}